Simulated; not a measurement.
{"formula": "BiTeI", "space_group": "P3m1", "property": "phonon spectrum", "method": {"name": "harmonic phonons by finite displacements in r²SCAN+rVV10", "program": "The DFT code for the forces and phonopy 4.13 for the interpolation, with our own scripts for the force constants and sums", "known_error": "In our tests of r²SCAN on insulators without moments, the highest optical frequency at Γ, without any longitudinal shift, was typically 1.3% from the measured one (91 crystals) and the entropy at 298 K 1.2% (62), with nine in ten within about 6 and 4%, but one soft polar mode was 30% too low."}, "notes": ["The force constants are from frozen waves at 8 distinct wavevectors, on a superlattice that is at least 14 Å across.", "The LO–TO splitting is from Born charges and ε∞ found by perturbation theory with r²SCAN.", "The optical frequencies at Γ are without the shift of the longitudinal modes.", "The sums over the modes are given whether or not the crystal survives to each temperature, and leave out anharmonicity and thermal expansion.", "An instability between the calculated wavevectors could be missed, as could a weak one to a uniform strain.", "The Debye temperature is that of a Debye spectrum with the same mean frequency, and can lie far from the usual one, which rests on the sound waves.", "The dispersion's lines are in the reciprocal axes of the conventional cell, and run from Γ up to the wave that doubles the primitive cell. A point with * is interpolated, which is least sure for the lowest branches, and can make a real mode imaginary. At ζ = 0 the longitudinal modes have their shift for that direction.", "The vibrations are calculated without spin–orbit coupling, which can shift them with such heavy atoms.", "The remaining notes are on the crystal's structure and ground state.", "The ground state's two gaps alone don't show whether spin–orbit coupling has inverted the bands.", "Without spin–orbit coupling, the gap in r²SCAN+rVV10 of a compound of Pb, Bi or Po can be far wider than the real one, as it is in PbTe and Bi₂Te₃.", "With spin–orbit coupling a gap in r²SCAN+rVV10 is usually too narrow, unless the bands are inverted, so it needn't be nearer the real one than the gap without."], "structure": {"cell": {"a": 4.357, "c": 7.012}, "sites": [["Bi", "1a", 0, 0, 0], ["Te", "1b", "1/3", "2/3", 0.2426], ["I", "1c", "2/3", "1/3", 0.7005]], "relaxed_in": "r²SCAN+rVV10", "starting_structure": "a calculated one from the Materials Project"}, "values": {"has_imaginary_modes": false, "highest_frequency_cm-1": 157, "optical_frequencies_at_gamma_cm-1": [61, 61, 101, 109, 109, 153], "highest_longitudinal_frequency_at_gamma_cm-1": 156, "frequencies_at_zone_boundary_cm-1": {"A": [17, 17, 31, 65, 65, 102, 110, 110, 157], "L": [36, 40, 61, 63, 74, 92, 104, 114, 137], "M": [41, 43, 59, 67, 73, 93, 104, 112, 138]}, "dispersion_cm-1": {"(ζ, 0, 0)": {"ζ = 0": [0, 0, 0, 61, 84, 101, 109, 134, 153], "ζ = 1/8*": [13, 17, 31, 62, 82, 99, 108, 133, 148], "ζ = 1/4": [27, 31, 51, 64, 78, 96, 106, 126, 140], "ζ = 3/8*": [38, 39, 59, 66, 74, 94, 105, 116, 139], "ζ = 1/2": [41, 43, 59, 67, 73, 93, 104, 112, 138]}, "(ζ, ζ, 0)": {"ζ = 0": [0, 0, 0, 61, 84, 101, 109, 134, 153], "ζ = 1/6*": [26, 40, 53, 68, 76, 94, 107, 127, 134], "ζ = 1/4": [34, 51, 57, 70, 77, 90, 109, 116, 127], "ζ = 1/3*": [37, 54, 58, 67, 82, 89, 112, 113, 122], "ζ = 1/2": [41, 43, 59, 67, 73, 93, 104, 112, 138]}, "(0, 0, ζ)": {"ζ = 0": [0, 0, 0, 61, 61, 107, 109, 109, 156], "ζ = 1/8*": [7, 7, 12, 62, 62, 107, 109, 109, 156], "ζ = 1/4*": [12, 12, 22, 63, 63, 105, 110, 110, 156], "ζ = 3/8*": [15, 15, 29, 64, 64, 103, 110, 110, 156], "ζ = 1/2": [17, 17, 31, 65, 65, 102, 110, 110, 157]}}, "density_of_states": {"bin_width_cm-1": 10, "percent_of_modes": [0, 1, 5, 11, 6, 9, 11, 11, 2, 10, 10, 8, 6, 7, 2, 1]}, "mean_frequency_cm-1": 80, "mean_frequency_by_element_cm-1": {"Bi": 74, "Te": 96, "I": 71}, "debye_temperature_of_the_mean_frequency_K": 154, "widest_gap_cm-1": 0, "zero_point_energy_meV_per_atom": 14.9, "vibrational_free_energy_meV_per_atom": {"50 K": 12, "100 K": 2, "200 K": -34, "298 K": -82, "600 K": -273, "1000 K": -588}, "vibrational_entropy_J_per_K_mol_atoms": {"50 K": 12.3, "100 K": 25.8, "200 K": 42.0, "298 K": 51.7, "600 K": 69.0, "1000 K": 81.7}, "isochoric_heat_capacity_J_per_K_mol_atoms": {"50 K": 16.2, "100 K": 22.0, "200 K": 24.1, "298 K": 24.6, "600 K": 24.9, "1000 K": 24.9}, "isochoric_specific_heat_at_298_K_J_per_g_K": 0.159, "mean_on_site_force_constant_N_per_m": {"Bi": 86, "Te": 79, "I": 41}, "rms_displacement_along_one_axis_at_298_K_Å": {"Bi": 0.133, "Te": 0.131, "I": 0.143}, "rms_displacement_along_one_axis_at_0_K_Å": {"Bi": 0.039, "Te": 0.043, "I": 0.047}, "rms_displacement_by_axis_at_298_K_Å": {"Bi": {"c": 0.154, "perpendicular to c": 0.121}, "Te": {"c": 0.138, "perpendicular to c": 0.127}, "I": {"c": 0.14, "perpendicular to c": 0.144}}}, "measured": ["Measured: highest zone-centre phonon 150 cm⁻¹ (trigonal layered ambient-pressure phase, single crystal, polarised Raman spectroscopy)."], "ground_state": {"method": "r²SCAN+rVV10", "program": "dft", "energy_above_hull_meV_per_atom": 0, "magnetic_order": "none"}, "notes_on_the_results": {"notes": ["The zone's boundary is listed only where a wave doubles the cell. The softest mode there has 55% of its kinetic energy on Bi, 26% on Te and 19% on I, and moves the atoms mostly perpendicular to c. Bi moves furthest.", "The spectrum has no gap wider than 6 cm⁻¹."]}, "run_times": {"this_property": ["r²SCAN+rVV10 single point, 22 runs: from 10 s (3 atoms, 288 k-points) to 38 s (6 atoms, 144 k-points) on 4 vCPUs (AMD EPYC), summing to 9.8 min.", "r²SCAN+rVV10 single point, 22 runs (12 atoms, 72 k-points): 17 to 24 s each on 16 vCPUs (AMD EPYC), summing to 7.3 min.", "r²SCAN DFPT permittivity and Born charges with their ground state (3 atoms, 144 k-points, 486-point k-mesh for the density and further k-points of its own for the field's response): 49 s on 4 vCPUs (AMD EPYC).", "phonopy, phonon spectrum and thermal properties from given force constants (3 atoms): 2 s on 4 vCPUs (AMD EPYC).", "phonopy, phonon density of states from given force constants (3 atoms): 2 s on 4 vCPUs (AMD EPYC).", "phonopy, phonon dispersion from given force constants (3 atoms): 1 s on 4 vCPUs (AMD EPYC).", "Together these used 2.7 vCPU-hours."]}}